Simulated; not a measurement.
{"formula": "Ca3La3Pd4", "space_group": "Amm2", "property": "optical response and colour of a metal", "method": {"name": "r²SCAN", "program": "dft", "known_error": "In our tests on 21 metals, its reflectance near 633 nm missed the measured one by 4 percentage points in the median, but by 19 to 28 in copper, TiN and AuAl₂, and in an earlier test by 38 in VN."}, "notes": ["The spectrum is that of independent particles, without local fields or spin–orbit coupling. The free electrons' damping isn't calculated, but taken as 0.1 eV. The transitions between bands are smeared by 0.1 eV, and their lifetimes, which would smooth peaks and dips, are left out.", "A reflectance is a flat surface's at normal incidence, and the colour is that of its mirror reflection in daylight. They and ε are means over polarisations. The film is free-standing and has that mean ε, and the sunlight is AM1.5G. The sphere is far smaller than the wavelength, and a value for a range is a mean over photon energy.", "r²SCAN misplaces the f levels of La, so the transitions from or to them are unreliable.", "The lowest plasmon is taken as the first energy at which ε₁ rises through zero with an ε₂ under 2, or under 5 if that zero is sharp. The strongest peak of energy loss can lie far higher."], "values": {"unscreened_plasma_energy_of_free_electrons_eV": 2.21, "least_unscreened_plasma_energy_over_polarisations_eV": 1.95, "polarisation_of_plasmon_and_onset": "along a", "lowest_plasmon_eV": 7.61, "interband_onset_eV": null, "reflectance_percent": {"450 nm": 44, "550 nm": 53, "633 nm": 55, "650 nm": 55}, "permittivity_at_633_nm": {"ε1": -3.8, "ε2": 15}, "interband_ε2": {"0.5 eV": 78, "0.75 eV": 39, "1 eV": 37, "1.25 eV": 30, "1.5 eV": 21, "2 eV": 15, "3 eV": 8.9, "5 eV": 6.2}, "plasmonic_quality_−ε1/ε2_at_633_nm": 0.26, "colour_CIELAB": {"L*": 78, "a*": 0, "b*": 9, "C*": 9}, "sunlight_absorbed_by_an_opaque_piece_percent": 43, "daylight_through_a_10_nm_film_percent": 34, "width_of_hyperbolic_range_eV": 0.0, "absorption_of_a_small_sphere_in_water_um2_per_um3": {"400 to 700 nm": 24, "700 to 1350 nm": 6.0}, "mean_interband_ε2_from_800_to_2500_nm": 37}, "structure": {"cell": {"a": 4.169, "b": 11.223, "c": 11.461}, "sites": [["Ca", "2a", 0, 0, 0], ["Ca", "4e", 0.5, 0.2442, 0.0849], ["La", "2a", 0, 0, 0.6779], ["La", "4d", 0, 0.1625, 0.3363], ["Pd", "2b", 0.5, 0, 0.211], ["Pd", "2b", 0.5, 0, 0.4704], ["Pd", "4e", 0.5, 0.1323, 0.8319]], "relaxed_in": "r²SCAN", "starting_structure": "a calculated one from the Alexandria database"}, "ground_state": {"method": "r²SCAN", "program": "dft", "energy_above_hull_meV_per_atom": 20, "magnetic_order": "none"}, "notes_on_the_results": {"notes": ["The free electrons' plasma energy is 2.21 eV (2.4 along a, 2.2 along b and 2.0 along c). The plasmon is given for light polarised along a, where the crystal conducts best. That polarisation's ε₁ first rises through zero at 0.84 eV, but with an ε₂ of 31 that is too damped to count as a plasmon. The lowest zero that is sharp, or has little loss, is the plasmon at 7.61 eV. By axis, the lowest plasmons are: 7.61 eV (a zero at 0.84 eV is too damped) along a, none under 8 eV along b and none under 8 eV (a zero at 0.14 eV is too damped) along c.", "For light polarised along a, the ε₂ of the transitions between bands is already over 1 at 0.3 eV, the lowest energy that is looked at, so no onset is given. A clear window, in which it stays under 1 just above the plasmon, is looked for only where the plasmon lies under 5 eV.", "At 633 nm, depending on the polarisation, it reflects 55% along a, 56% along b and 53% along c, a contrast of 3 points.", "The absorption of a small sphere of it in water has no strong, clear peak between 0.5 and 5 eV, but rises to 83 μm² per μm³ by 5 eV. The sphere's plasmon needs ε₁ near −3.5 and a small ε₂.", "From 3.13 eV to 3.59 eV, ε₁ is negative for one polarisation and positive for another, and that is the widest of several such stretches. But to count as hyperbolic it has to be larger in size than ε₂ in both, and no such range is 0.05 eV wide. Within that stretch it comes nearest at 3.44 eV, where ε is −0.61 + 9.2i along a, −0.37 + 8.9i along b and 0.50 + 7.9i along c."]}, "run_times": {"this_property": ["r²SCAN single point with independent-particle optics (10 atoms, 224 k-points, 112-point k-mesh for the optics, 214 bands, k·p interpolation between the k-points): 3.0 min on 4 vCPUs (AMD EPYC)."]}}